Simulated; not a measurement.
{"formula": "Ba2MgGa3Ge4", "space_group": "P-4m2", "property": "plasma frequency and Fermi velocity", "method": {"name": "r²SCAN", "program": "The DFT code and BoltzTraP2 26.3.1", "known_error": "In our tests on 28 metals, its plasma frequencies missed the measured ones by 13% in the median and were mostly too high, most of all in the magnets Fe and FeSn, at 1.7 and 2.6 times the measured."}, "notes": ["BoltzTraP2 interpolated the bands from 550 irreducible k-points. The sums over the Fermi surface are at 300 K, without spin–orbit coupling. The plasma frequency is Drude's, unscreened. All electrons are taken to have one mean free path λ, which isn't calculated. Correlations that make electrons heavier are left out."], "structure": {"cell": {"a": 4.775, "c": 10.26}, "sites": [["Ba", "2g", 0, 0.5, 0.2586], ["Mg", "1a", 0, 0, 0], ["Ga", "1b", 0.5, 0.5, 0], ["Ga", "2g", 0, 0.5, 0.6167], ["Ge", "1c", 0.5, 0.5, 0.5], ["Ge", "1d", 0, 0, 0.5], ["Ge", "2g", 0, 0.5, 0.8681]], "relaxed_in": "r²SCAN", "starting_structure": "a calculated one from the Alexandria database"}, "values": {"plasma_frequency_eV": 4.76, "rms_fermi_velocity_1e5_m_per_s": 8.77, "resistivity_times_mean_free_path_1e-16_ohm_m2": 21.2, "lowest_plasma_frequency_eV": 1.02, "highest_plasma_frequency_eV": 5.79, "resistivity_times_mean_free_path_along_best_axis_1e-16_ohm_m2": 14.6, "resistivity_times_mean_free_path_along_worst_axis_1e-16_ohm_m2": 216}, "ground_state": {"method": "r²SCAN", "program": "dft", "energy_above_hull_meV_per_atom": 67, "magnetic_order": "none"}, "notes_on_the_results": {"notes": ["The plasma frequency is 5.79 eV in the ab plane and 1.02 along c, with a root mean square of 4.76. On their own k-mesh, these sums have 0.26 states per eV and atom at the Fermi level.", "The resistivity times λ is 14.6 × 10⁻¹⁶ Ω m² in the ab plane and 216 along c, with a harmonic mean of 21.2."]}, "run_times": {"this_property": ["r²SCAN single point with band energies (10 atoms, 192 k-points, bands at 40 k-points): 25 s on 4 vCPUs (AMD EPYC).", "r²SCAN single point with band energies, 6 runs (10 atoms, 192 k-points): from 14 s (bands at 105 k-points) to 31 s (bands at 550 k-points) on 16 vCPUs (AMD EPYC), summing to 2.2 min.", "BoltzTraP2, band interpolation and Boltzmann transport, 4 runs (10 atoms, 5 bands): from 6 s (40 irreducible k-points) to 7 s (550 irreducible k-points) on 4 vCPUs (Intel Xeon), summing to 25 s.", "Together these used 39 vCPU-minutes."]}}